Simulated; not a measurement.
{"formula": "CsNp2O7", "space_group": "P2/m", "property": "relaxed structure and formation energy", "method": {"name": "r²SCAN", "program": "dft", "known_error": "On compounds of Pa to Cm in our tests, with or without rVV10, it missed over 50 measured formation enthalpies by 0.07 to 0.08 eV per atom and 147 volumes by 2.2% on average."}, "notes": ["A learned potential took the relaxation's first steps, and DFT finished it. No distortion of lower symmetry was looked for, except any that an order of spins or orbitals brings, so the crystal may be unstable against one.", "The values with spin–orbit coupling rest on a further run, with no atom moved and the spins started along c. All the others leave it out. With Pa to Cm we haven't tested the coupling's effect on the formation energy against measurement, and it can differ much between functionals and between programs.", "The hull is built from a list of measured and predicted phases of these elements, in the same method. Most of those were relaxed by a learned potential and then loosely by DFT, which in a few left the potential's cell as it was.", "In our tests the cohesive energies of Th to Cm missed by up to 1 eV per atom.", "A label such as O1 counts that element's sites, in the structure's order.", "The formation energy is relative to bcc Cs, α-Np and O₂ molecules.", "A partly filled 5f shell has several states in r²SCAN, and a calculation can end in one that is up to 0.1 eV per atom above the lowest, with another gap and another ranking of the magnetic orders.", "The moments on neptunium are the spins alone, without the orbital moment, which opposes the spin and is usually as large or larger. The real moments on neptunium, and their order, may be quite different, or they may vanish.", "Neptunium has no stable isotope, so this crystal is radioactive.", "Its gap is called direct or indirect in the zone of the magnetic cell, which is twice as large as the crystal's primitive cell and folds its bands. r²SCAN puts the filled 5f levels of neptunium too high and the empty ones too low, so the real gap may be much wider than r²SCAN's, as it was by 1.5 to 2 eV in our tests of three dioxides.", "r²SCAN can choose the wrong magnetic order, or give one to a crystal that really has none."], "structure": {"cell": {"a": 6.614, "b": 4.174, "c": 7.007, "beta": 106.49}, "sites": [["Cs", "1a", 0, 0, 0], ["Np", "2n", 0.3813, 0.5, 0.6897], ["O", "1e", 0.5, 0.5, 0], ["O", "2m", 0.3805, 0, 0.69], ["O", "2n", 0.1168, 0.5, 0.7123], ["O", "2n", 0.3441, 0.5, 0.3387]], "relaxed_in": "r²SCAN", "before_relaxation": {"source": "a calculated one from the Alexandria database", "space_group": "P2/m", "cell": {"a": 6.953, "b": 4.195, "c": 7.018, "beta": 104.35}, "sites": [["Cs", "1a", 0, 0, 0], ["Np", "2n", 0.3885, 0.5, 0.6936], ["O", "1e", 0.5, 0.5, 0], ["O", "2m", 0.3885, 0, 0.6961], ["O", "2n", 0.1325, 0.5, 0.7221], ["O", "2n", 0.3483, 0.5, 0.3496]]}}, "values": {"formation_energy_eV_per_atom": -2.699, "energy_above_hull_meV_per_atom": 73, "cohesive_energy_eV_per_atom": 5.63, "band_gap_eV": 0.12, "gap_is_direct": true, "least_direct_gap_eV": 0.12, "density_g_per_cm3": 6.44, "volume_Å3_per_atom": 18.55, "magnetic_order": "antiferromagnetic", "kind_of_order_is_decided_in_this_method": true, "net_moment_μB_per_formula_unit": 0.0, "formation_energy_with_spin_orbit_eV_per_atom": -2.751, "band_gap_with_spin_orbit_eV": 0.09, "dimensions_of_bonding": 3, "is_polar": false, "nearest_neighbours_Å": {"Np–O": 1.8, "Cs–O": 3.15}, "neighbours": {"Cs": "8 O (4 at 3.15 and 4 at 3.48 Å) [2 more O at 3.76 Å]", "Np": "6 O (5 at 1.80 to 2.09 and 1 at 2.40 Å) [NpO₆ octahedron, uneven bonds, angles 73 to 106°]", "O1": "2 Np at 2.09 Å (180° apart)", "O2": "2 Np at 2.09 Å (180° apart)", "O3": "1 Np at 1.80 Å and 2 Cs at 3.15 Å", "O4": "2 Np at 1.88 and 2.40 Å (107° apart) and 2 Cs at 3.48 Å"}, "shortest_distances_of_other_pairs_Å": {"Np–Np": 3.45}, "lowest_mixture_of_other_formulas": [{"formula": "CsNpO4", "space_group": "P2_1/c", "share_of_atoms": 0.6, "formation_energy_eV_per_atom": -2.639, "structure_is_by_analogy": true}, {"formula": "NpO3", "space_group": "I4/mcm", "share_of_atoms": 0.4, "formation_energy_eV_per_atom": -2.971, "structure_is_by_analogy": true}], "energy_above_that_mixture_meV_per_atom": 73}, "notes_on_the_results": {"notes": ["Through its 6 O, Np shares an edge with 1 Np, and corners with 3 Np (Np–O–Np 180°). That count leaves out Cs.", "Another structure of this formula, one from Alexandria in space group C2/m, lies 17 meV per atom below the crystal. That structure has a formation energy of −2.716 eV per atom and 18.8 Å³ per atom, and is listed with 10 atoms in its primitive cell. On its own mesh of k-points, that structure's gap is 0.7 eV in r²SCAN (a full calculation may find another magnetic order, and a gap that differs by about 1 eV).", "Spin–orbit coupling changes the gap by at most a third, and on average narrows the direct gaps by under a third of the least one, so the bands are taken not to be inverted by it."]}, "run_times": {"relaxation_and_ground_state": ["The learned potential PET-OMat, first guess at the structure, which DFT may not use (10 atoms): 7 s on 4 vCPUs (Intel Xeon).", "r²SCAN single point, 8 runs (10 atoms): from 25 s (54 k-points, spin-polarised) to 4.5 min (480 k-points, spin-polarised) on 4 vCPUs, summing to 11 min.", "r²SCAN single point, 36 runs (spin-polarised): from 13 s (10 atoms, 54 k-points) to 3.2 min (40 atoms, 40 k-points, light settings) on 16 vCPUs, summing to 29 min.", "r²SCAN relaxation (10 atoms, 210 k-points, spin-polarised, 11 steps): 26 s on one H100 GPU.", "r²SCAN single point with band energies, 3 runs (20 atoms, spin-polarised): from 17 s (36 k-points, bands at 11 k-points) to 1.9 min (252 k-points, bands at 116 k-points) on 16 vCPUs, summing to 3.3 min.", "r²SCAN+SOC single point with band energies, 2 runs (20 atoms, 36 k-points): 2.1 min (bands at 11 k-points) and 9.5 min (with a search for the band edges over many further k-points) on 16 vCPUs (AMD EPYC).", "Together these used 12 vCPU-hours and 26 s of an H100."]}}